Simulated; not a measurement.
{"material": "amorphous Zr₇₇Al₂₃ oxynitride with 28% N", "nominal_atomic_percent": {"Al": 8.67, "N": 17.45, "O": 44.87, "Zr": 29.02}, "how_its_cells_were_made": "The learned potential PET-MAD-S 1.6 cooled 6 melts of about 100 atoms (starting temperature 3700 to 4000 K) at 83 to 250 K/ps, with its pressure corrected to DFT's, to 45% of their starting temperature, and then to 300 K in a few ps. VASP, in r²SCAN+rVV10 without spin, then relaxed each glass's atoms and volume at 0 K. Springs kept the hot anions from pairing. So fast a quench leaves more disorder than a real glass has, and the composition may really crystallise or unmix.", "cell": "Number 3 of 6. One cell's values scatter about the glass's.", "atoms_in_the_cell": {"Al": 9, "N": 17, "O": 44, "Zr": 28}, "structure": {"method": "A learned potential's quench, last relaxed in r²SCAN+rVV10 by our DFT code.", "cubic_cell_side_angstrom": 10.659, "positions_angstrom": {"Al": [[3.67, 0.68, 9.95], [4.74, 10.23, 2.01], [9.33, 8.37, 5.04], [3.36, 5.02, 4.51], [8.17, 0.05, 1.55], [4.01, 6.71, 2.46], [2.74, 7.26, 6.19], [10.56, 10.54, 3.29], [9.65, 1.0, 10.28]], "N": [[4.0, 1.09, 1.12], [2.65, 6.8, 4.37], [6.98, 2.61, 3.57], [2.96, 7.24, 8.16], [8.75, 0.43, 3.28], [2.6, 9.34, 6.27], [10.0, 9.23, 6.48], [2.64, 9.81, 9.55], [2.04, 3.45, 0.98], [2.51, 7.44, 1.63], [4.8, 7.64, 6.29], [0.16, 5.07, 10.39], [7.83, 5.24, 9.42], [3.11, 2.37, 9.28], [5.23, 10.51, 6.14], [8.38, 1.76, 0.8], [5.73, 3.65, 1.08]], "O": [[5.05, 0.1, 8.96], [1.85, 4.13, 4.89], [6.45, 5.5, 6.6], [5.31, 0.56, 3.47], [8.39, 4.39, 1.51], [7.92, 0.22, 8.01], [3.65, 5.17, 6.4], [7.47, 1.67, 5.96], [8.06, 8.18, 9.92], [5.48, 7.02, 3.41], [10.58, 1.67, 6.48], [10.44, 10.4, 8.86], [4.66, 4.42, 8.79], [2.82, 5.66, 10.28], [10.42, 8.75, 3.7], [0.25, 1.77, 2.91], [0.73, 1.27, 0.08], [1.08, 0.16, 4.68], [1.47, 4.18, 8.04], [7.74, 6.92, 1.44], [7.1, 2.55, 8.68], [1.06, 6.44, 6.47], [2.94, 1.9, 3.61], [10.02, 3.68, 4.32], [4.53, 8.98, 0.79], [6.64, 9.86, 1.59], [0.28, 6.09, 2.83], [5.23, 7.79, 9.24], [9.45, 10.08, 0.52], [5.16, 6.44, 0.99], [1.14, 10.12, 1.96], [9.23, 6.61, 5.38], [7.54, 7.74, 7.18], [4.85, 3.97, 4.31], [8.57, 3.97, 6.64], [2.57, 1.67, 6.28], [7.61, 8.91, 4.71], [7.2, 5.36, 4.2], [5.21, 2.78, 6.66], [3.42, 5.01, 2.57], [3.5, 9.58, 3.3], [0.96, 7.7, 10.16], [9.74, 2.47, 9.23], [9.81, 6.89, 8.49]], "Zr": [[6.37, 8.1, 0.39], [1.16, 6.2, 8.55], [2.04, 1.55, 1.75], [6.66, 5.43, 2.27], [9.08, 6.29, 10.53], [0.84, 9.64, 10.56], [1.5, 5.5, 1.33], [3.95, 3.94, 10.61], [0.85, 10.4, 6.87], [6.66, 3.69, 5.39], [7.06, 0.31, 4.48], [4.18, 9.2, 7.63], [4.89, 6.2, 7.84], [0.23, 5.55, 4.73], [1.0, 2.32, 4.8], [6.46, 7.22, 5.21], [8.35, 5.85, 7.47], [0.99, 3.19, 9.8], [6.03, 1.13, 7.58], [1.83, 8.34, 3.29], [7.43, 3.37, 10.48], [8.77, 9.05, 8.15], [8.88, 2.68, 2.75], [3.52, 0.18, 4.97], [3.3, 3.31, 7.37], [5.0, 2.57, 2.79], [3.29, 7.78, 10.31], [8.89, 2.17, 7.43]]}}, "density": {"method": "The volume that VASP's r²SCAN+rVV10 gave after the learned potential's quench.", "known_error": "It was 4% from the measured density (root mean square) in 45 oxide glasses and dense films.", "g_per_cm3": 5.13}, "thermal_conductivity": {"method": "Calculated by the harmonic theory of Allen and Feldman, in r²SCAN+rVV10 without spin, by our plane-wave PAW DFT code. That relaxed the cell's atoms again at its volume, to 0.003 eV/Å, and found its force constants by perturbation theory, at 500 eV and Γ. They were interpolated to 4×4×4 wavevectors, with the long-ranged forces of the Born charges. A mode's diffusivity sums its couplings to the others by the heat flux, and we gave that sum's delta function a Gaussian's standard deviation of 1.3 meV, which is four spacings of the lower half of the modes. The modes have Bose–Einstein statistics, and the structure is frozen at every temperature. Anharmonicity, the long free paths of sound waves, any electrons' heat and a film's interfaces are left out.", "known_error": "It usually reads low, and it failed its check on films. For about 55 bulk oxide glasses at room temperature, it gave a median 0.8 of the measured value, and 0.65 to 1.1 for eight in ten. About a quarter of those were measured as diffusivities, which we multiplied by our own heat capacities. For 19 oxide and nitride films the median was 0.8 too, but that range was 0.5 to 1.6, and it predicted the changes between one laboratory's films no better than assuming none. In–Zn and In–Ga–Zn oxides read 0.45 to 0.75, and no oxide of Hf or Zr could be checked. Other temperatures are nearly unchecked, and the cold values can be much lower still, as Si₃N₄'s was at 100 K.", "at_300_k_w_per_m_k": 1.02, "along_x_y_and_z_at_300_k_w_per_m_k": [1.0, 1.0, 1.05], "by_temperature_w_per_m_k": {"100 K": 0.466, "150 K": 0.673, "200 K": 0.827, "250 K": 0.937, "300 K": 1.02, "400 K": 1.12, "500 K": 1.17, "600 K": 1.2}}, "dielectric_response": {"method": "Perturbation theory in r²SCAN+rVV10 by our DFT code, on a shifted 2×2×2 mesh, with the ions' part from the harmonic modes at Γ. One soft mode can dominate that part in a cell.", "known_error": "These weren't themselves checked against measurements. In 356 oxide cells both constants were a median 2% above those of a method in VASP, whose static constant erred by about 25% against measured oxides. That one was 1.6 to 1.8 times too high for five of nine films with much La or Zr, and only 0.4 to 0.6 of the four highest measured constants, those of Nb₂O₅, SrTa₂O₆, LaLuO₃ and a bismuth borate.", "electronic_dielectric_constant": 5.2, "static_dielectric_constant": 23.1, "mean_born_charges_e": {"Al": 3.02, "N": -3.08, "O": -2.59, "Zr": 4.97}}, "notes_on_the_results": {"remarks": ["1 of the 6 melts showed Bragg peaks at first, and ended amorphous only when cooled again, faster."]}, "run_times": ["r²SCAN+rVV10 relaxation, perturbation theory with a field and Allen–Feldman sums in our DFT code (98 atoms): 502 s on 16 vCPUs (AMD EPYC)."]}